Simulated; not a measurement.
{"material": "amorphous SiO₂/largely crystalline HfO₂ with an oxide layer of 75% Al and 25% P", "family": "dipole layers between amorphous silica and largely crystalline hafnia", "design": {"dopant": "Al", "codopant": "P", "share": 25}, "added_cations_1e14_per_cm2": {"Al": 5.44, "P": 1.81}, "method": "Learned potentials made this structure. NEP89 quenched the two films, and PET-MAD relaxed them, and then, with every mass set to 25 u, melted the middle of the stack at 5000 K, held it at 3200 K for 4.5 ps, cooled it to 1400 K in 9 ps and then to 100 K, and relaxed it. r²SCAN at 500 eV (PAW, Γ point, dipole correction) then relaxed it for up to 12 steps, towards 0.12 eV/Å. Atoms tagged 0 stayed where the potentials put them, and those tagged 2 moved as one body. The undoped stacks' and crystalline oxides' values were calculated beforehand in the DFT code, with the same PAW files. A threshold shift is the vacuum step of a blank, which is the same stack with a layer of HfO₂, less this stack's. In trials with P alone, no chain of bonds joined the silica to the hafnia in 3 of 16 cells. The shift of such a cell is that of two separate faces with the oxide between them, and not of a bonded gate stack.", "check_against_measurements": "This method missed its check: for six elements, differences between mean shifts were 0.32 V off, where 0.25 was allowed and predicting no change gives 0.44. That supports a large change's direction, and not its size. The other quantities are unchecked. Measured with Al alone, in other stacks: +40 mV for each 10¹⁴/cm² (Suarez-Segovia et al., IEEE Electron Device Letters), and +0.12 V for 0.56 nm of its oxide (Zheng et al., IEEE Transactions on Electron Devices, 2022). No measured shift was compared for P.", "limits": "There is no silicon channel, gate metal or fixed charge, and the layer was put at the interface by hand. The potentials have no explicit long-range electrostatics. PET-MAD's energies favour large dipoles more than r²SCAN's do, so it probably exaggerates differences between layers. The slab's free faces can set its gap. The melt's height is fixed by an assumed volume for each oxide, which the added thickness mostly repeats.", "note": "This is one small glass. Its step scatters from glass to glass by 0.6 to 1.2 V, depending on the layer, so only the mean of many is a prediction. A state's shares are as the DFT code divides it among the atoms, and another division would give other shares.", "zero_of_the_shifts": "The blank only adds HfO₂ to HfO₂, which should shift nothing, yet its vacuum step lies 0.26 ± 0.05 V from that of the stack with no layer, for an unknown cause. So the zero of these shifts is unsure by about that much, and those from the blank were mostly more negative than the measured ones.", "threshold_shift_of_all_cells_V": {"mean": 0.041, "standard_error": 0.094, "cells": 127, "mean_from_the_stack_with_no_layer": 0.302}, "r2SCAN": {"vacuum_step_hafnia_less_silica_eV": -1.57, "slab_gap_eV": 3.956, "highest_filled_state_shares": {"O": 0.96, "Si": 0.0, "Hf": 0.04, "Al": 0.0, "P": 0.0}, "lowest_empty_state_shares": {"O": 0.38, "Si": 0.0, "Hf": 0.62, "Al": 0.0, "P": 0.0}, "threshold_shift_V": 0.153, "largest_force_left_eV_per_angstrom": 0.099, "dopants": {"Al": {"effective_coordination_number": 4.35, "oxygen_bond_angstrom": 1.813, "share_of_its_oxygens_on_Si": 0.4, "share_of_its_oxygens_on_Hf": 0.55}, "P": {"effective_coordination_number": 3.98, "oxygen_bond_angstrom": 1.54, "share_of_its_oxygens_on_Si": 0.12, "share_of_its_oxygens_on_Hf": 0.62}}, "Si_O_Si_bridges": 42, "oxygens_on_one_Si": 12, "O_O_bonds": 0}, "structure_from_the_learned_potentials": {"cell_angstrom": [10.5, 10.5, 29.0], "elements": "O O O O O O Si O O O O O Si Si O O Si O O Si O O Si Si O O O Si O Si Si O O O O O Si O O O Si O O Si Si Si O Si Si Si Si Si O O Si Si O O O O O Si O O Si O O O O O O O Hf O Hf Hf O Hf Hf Hf O Hf O O O O O O O Hf Hf O Hf Hf O O O O Hf O O O Hf O O O O Hf O O O O O Hf O O O Hf Hf Hf O Hf O O O Hf Hf O O O O O O O O O O Hf Hf O O O Hf O O O O Al O O O Al Al O O P O O Al Al Al O O O O P", "tags": "1101110100001111010000111111010101100110101000101111100111111001100000012111212122221221212121112122112121121112211121111222212211221222212111221111111111111111111111", "positions_angstrom": [[8.598, 3.251, 11.633], [3.492, 9.32, 13.166], [5.738, 10.232, 6.32], [6.218, 5.44, 15.426], [3.294, 3.489, 11.971], [4.563, 1.113, 10.798], [6.43, 6.566, 7.548], [1.444, 5.285, 10.982], [1.25, 0.537, 7.433], [0.655, 1.933, 5.312], [3.642, 8.702, 6.758], [6.142, 5.999, 9.07], [5.211, 4.293, 16.146], [4.944, 6.556, 9.99], [10.048, 1.345, 9.126], [5.405, 1.661, 13.362], [0.728, 7.141, 7.949], [2.241, 1.719, 9.513], [9.621, 7.134, 5.402], [8.644, 1.46, 8.287], [10.139, 5.967, 7.706], [3.02, 0.403, 5.64], [4.709, 4.229, 11.609], [0.21, 0.032, 13.402], [1.006, 0.059, 14.817], [9.721, 1.331, 13.269], [10.062, 6.928, 11.882], [1.847, 4.231, 12.156], [0.461, 9.756, 5.207], [6.28, 8.293, 12.236], [0.999, 1.764, 8.469], [4.169, 5.276, 10.507], [2.16, 6.698, 7.296], [0.825, 7.366, 9.535], [5.876, 7.694, 13.758], [4.944, 6.432, 6.833], [1.363, 0.512, 5.816], [7.752, 2.517, 9.17], [8.474, 7.198, 14.076], [7.773, 0.113, 8.061], [3.459, 0.612, 9.711], [8.379, 9.39, 5.89], [1.429, 6.152, 16.126], [7.14, 9.61, 6.947], [4.124, 10.233, 6.697], [3.674, 7.267, 7.468], [7.101, 1.189, 11.332], [10.28, 2.947, 6.297], [0.955, 6.821, 11.043], [9.102, 7.872, 12.762], [2.486, 9.317, 11.927], [7.369, 2.662, 10.735], [0.682, 3.106, 12.173], [0.056, 8.493, 7.353], [9.87, 8.713, 5.9], [5.659, 0.853, 11.985], [9.776, 9.229, 13.296], [1.988, 7.778, 11.817], [5.289, 5.057, 12.836], [5.87, 9.815, 12.415], [9.357, 3.889, 14.023], [9.252, 5.818, 6.35], [8.962, 2.128, 6.835], [5.385, 7.534, 11.174], [9.708, 2.853, 12.731], [9.746, 4.379, 5.706], [3.961, 7.389, 9.064], [6.796, 8.162, 7.611], [7.65, 5.815, 6.755], [4.055, 0.388, 8.191], [0.745, 3.134, 7.613], [2.952, 9.742, 10.412], [5.174, 6.664, 22.263], [8.608, 6.611, 20.184], [2.382, 0.422, 16.15], [7.437, 7.197, 15.715], [5.174, 2.78, 23.736], [7.003, 10.189, 19.904], [3.424, 4.076, 23.366], [8.723, 2.853, 18.044], [1.674, 2.781, 23.738], [6.925, 9.327, 23.364], [10.424, 0.298, 21.978], [6.924, 2.827, 21.782], [8.926, 0.804, 17.248], [5.176, 8.033, 23.734], [5.174, 10.473, 23.788], [2.742, 9.018, 17.325], [3.422, 2.826, 21.781], [2.968, 10.076, 19.257], [3.424, 9.327, 23.364], [5.565, 1.196, 20.04], [6.922, 4.077, 23.366], [10.3, 7.701, 19.739], [3.699, 1.045, 18.088], [1.637, 6.546, 20.197], [3.424, 0.299, 21.974], [8.999, 5.638, 15.908], [8.672, 6.663, 22.264], [10.428, 8.077, 21.778], [1.813, 1.17, 20.106], [10.43, 2.416, 18.896], [10.424, 9.324, 23.365], [5.184, 4.584, 17.726], [3.425, 5.549, 21.977], [1.162, 9.226, 19.688], [5.214, 6.209, 19.88], [1.674, 6.663, 22.262], [1.557, 4.598, 18.368], [3.606, 7.067, 14.652], [6.76, 10.361, 17.89], [8.674, 8.032, 23.735], [8.674, 10.473, 23.793], [7.238, 5.45, 19.287], [1.287, 10.401, 12.209], [8.026, 3.295, 16.101], [10.425, 2.824, 21.784], [5.141, 2.489, 18.511], [10.372, 0.393, 19.418], [1.888, 2.548, 18.308], [5.518, 8.133, 16.171], [5.175, 1.413, 22.263], [3.425, 8.076, 21.779], [1.674, 5.222, 23.789], [5.174, 5.223, 23.791], [3.14, 5.391, 19.547], [1.674, 1.413, 22.266], [8.675, 2.782, 23.739], [3.562, 3.38, 19.29], [9.072, 4.821, 18.377], [8.67, 5.222, 23.792], [6.923, 5.549, 21.976], [3.347, 6.678, 18.017], [6.928, 8.077, 21.778], [1.674, 8.031, 23.733], [6.926, 0.301, 21.976], [1.675, 10.472, 23.791], [5.11, 7.649, 18.082], [10.423, 4.077, 23.368], [5.38, 2.625, 16.222], [4.902, 9.143, 19.364], [8.453, 1.149, 20.028], [8.676, 1.414, 22.267], [10.422, 5.549, 21.978], [7.066, 0.534, 15.515], [7.817, 8.179, 11.818], [7.015, 3.36, 18.969], [2.512, 5.667, 14.89], [8.98, 9.272, 19.503], [1.179, 0.468, 17.823], [1.755, 5.029, 13.533], [5.492, 1.225, 15.033], [4.408, 8.727, 14.577], [4.271, 10.448, 15.361], [3.932, 4.652, 15.23], [9.157, 4.153, 15.521], [10.389, 3.76, 16.389], [6.991, 6.826, 17.867], [1.918, 7.441, 17.243], [5.025, 6.05, 14.164], [0.18, 5.346, 17.37], [5.98, 3.469, 10.939], [0.274, 7.131, 17.908], [8.257, 9.0, 16.358], [2.324, 2.36, 16.387], [7.784, 10.41, 16.705]]}, "structure_after_r2SCAN": {"cell_angstrom": [10.5, 10.5, 29.0], "elements": "O O O O O O Si O O O O O Si Si O O Si O O Si O O Si Si O O O Si O Si Si O O O O O Si O O O Si O O Si Si Si O Si Si Si Si Si O O Si Si O O O O O Si O O Si O O O O O O O Hf O Hf Hf O Hf Hf Hf O Hf O O O O O O O Hf Hf O Hf Hf O O O O Hf O O O Hf O O O O Hf O O O O O Hf O O O Hf Hf Hf O Hf O O O Hf Hf O O O O O O O O O O Hf Hf O O O Hf O O O O Al O O O Al Al O O P O O Al Al Al O O O O P", "tags": "1101110100001111010000111111010101100110101000101111100111111001100000012111212122221221212121112122112121121112211121111222212211221222212111221111111111111111111111", "positions_angstrom": [[8.506, 3.149, 11.645], [3.453, 9.193, 13.127], [5.738, 10.232, 6.32], [6.149, 5.24, 15.331], [3.202, 3.358, 11.845], [4.53, 1.007, 10.786], [6.43, 6.566, 7.548], [1.369, 5.173, 10.904], [1.25, 0.537, 7.433], [0.655, 1.933, 5.312], [3.642, 8.702, 6.758], [6.142, 5.999, 9.07], [5.156, 4.093, 16.073], [4.891, 6.467, 9.961], [10.046, 1.348, 9.123], [5.353, 1.509, 13.317], [0.728, 7.141, 7.949], [2.228, 1.685, 9.522], [9.621, 7.134, 5.402], [8.644, 1.46, 8.287], [10.139, 5.967, 7.706], [3.02, 0.403, 5.64], [4.61, 4.111, 11.507], [0.115, -0.134, 13.354], [0.911, -0.16, 14.767], [9.673, 1.197, 13.234], [10.043, 6.81, 11.885], [1.763, 4.1, 12.064], [0.461, 9.756, 5.207], [6.214, 8.131, 12.224], [0.999, 1.764, 8.469], [4.112, 5.144, 10.366], [2.16, 6.698, 7.296], [0.791, 7.339, 9.538], [5.811, 7.547, 13.752], [4.944, 6.432, 6.833], [1.363, 0.512, 5.816], [7.73, 2.497, 9.158], [8.428, 7.046, 14.084], [7.773, 0.113, 8.061], [3.418, 0.548, 9.699], [8.379, 9.39, 5.89], [1.328, 5.901, 16.073], [7.14, 9.61, 6.947], [4.124, 10.233, 6.697], [3.674, 7.267, 7.468], [7.062, 1.081, 11.275], [10.28, 2.947, 6.297], [0.916, 6.72, 11.016], [9.023, 7.706, 12.747], [2.442, 9.187, 11.886], [7.307, 2.572, 10.711], [0.594, 2.985, 12.101], [0.056, 8.493, 7.353], [9.87, 8.713, 5.9], [5.635, 0.713, 11.942], [9.622, 9.111, 13.24], [1.994, 7.632, 11.783], [5.142, 4.936, 12.756], [5.864, 9.672, 12.354], [9.278, 3.72, 14.003], [9.252, 5.818, 6.35], [8.962, 2.128, 6.835], [5.254, 7.372, 11.222], [9.639, 2.716, 12.697], [9.746, 4.379, 5.706], [3.961, 7.389, 9.064], [6.796, 8.162, 7.611], [7.65, 5.815, 6.755], [4.055, 0.388, 8.191], [0.745, 3.134, 7.613], [2.895, 9.67, 10.381], [5.02, 6.405, 22.176], [8.465, 6.356, 20.104], [2.292, 0.195, 16.087], [7.343, 7.005, 15.694], [5.019, 2.521, 23.649], [6.856, 9.98, 19.805], [3.269, 3.817, 23.279], [8.601, 2.609, 18.019], [1.52, 2.522, 23.651], [6.771, 9.068, 23.276], [10.27, 0.038, 21.89], [6.769, 2.567, 21.694], [8.874, 0.609, 17.134], [5.022, 7.773, 23.647], [5.019, 10.213, 23.701], [2.626, 8.767, 17.254], [3.268, 2.566, 21.694], [2.844, 9.833, 19.18], [3.27, 9.068, 23.276], [5.388, 0.949, 19.981], [6.767, 3.817, 23.279], [10.132, 7.471, 19.651], [3.574, 0.792, 18.018], [1.464, 6.293, 20.119], [3.27, 0.039, 21.887], [8.912, 5.428, 15.9], [8.518, 6.403, 22.177], [10.273, 7.818, 21.69], [1.689, 0.917, 20.028], [10.322, 2.168, 18.832], [10.27, 9.065, 23.278], [5.178, 4.392, 17.65], [3.271, 5.29, 21.89], [1.02, 8.98, 19.599], [5.066, 5.951, 19.823], [1.519, 6.403, 22.174], [1.416, 4.35, 18.321], [3.507, 6.895, 14.605], [6.632, 10.411, 17.803], [8.52, 7.772, 23.648], [8.519, 10.214, 23.706], [7.085, 5.185, 19.215], [1.198, 10.217, 12.172], [7.897, 3.103, 16.059], [10.27, 2.565, 21.697], [5.042, 2.224, 18.419], [10.25, 0.153, 19.321], [1.778, 2.306, 18.233], [5.4, 7.905, 16.144], [5.021, 1.154, 22.176], [3.271, 7.816, 21.692], [1.519, 4.963, 23.702], [5.019, 4.963, 23.703], [2.976, 5.139, 19.498], [1.519, 1.153, 22.178], [8.521, 2.523, 23.652], [3.483, 3.158, 19.166], [8.94, 4.565, 18.336], [8.516, 4.963, 23.705], [6.768, 5.289, 21.889], [3.19, 6.421, 17.977], [6.773, 7.818, 21.691], [1.519, 7.772, 23.646], [6.772, 0.041, 21.889], [1.52, 10.213, 23.704], [4.971, 7.355, 18.016], [10.268, 3.817, 23.281], [5.276, 2.419, 16.147], [4.826, 8.896, 19.243], [8.325, 0.927, 19.942], [8.522, 1.155, 22.18], [10.267, 5.29, 21.891], [7.005, 0.337, 15.389], [7.733, 7.928, 11.784], [6.885, 3.095, 18.931], [2.428, 5.479, 14.833], [8.81, 9.043, 19.404], [1.089, 0.228, 17.752], [1.706, 4.88, 13.449], [5.417, 1.028, 14.968], [4.318, 8.547, 14.552], [4.216, 10.252, 15.33], [3.856, 4.486, 15.202], [9.045, 3.943, 15.497], [10.269, 3.518, 16.356], [6.88, 6.595, 17.821], [1.786, 7.201, 17.178], [4.932, 5.888, 14.117], [0.053, 5.11, 17.309], [5.91, 3.359, 10.895], [0.139, 6.89, 17.835], [8.084, 8.819, 16.387], [2.224, 2.13, 16.319], [7.679, 10.27, 16.629]]}, "run_times": ["melt and quench of 2 cells with the learned potential PET-MAD, 64 runs (166 atoms): 2,057 to 5,194 s each on 4 vCPUs (AMD EPYC, Intel Xeon).", "r²SCAN relaxation, 127 runs (166 atoms): 99 to 726 s each on 16 vCPUs (AMD EPYC, Intel Xeon).", "HSE06 single point, 4 runs (166 atoms): 439 to 823 s each on 16 vCPUs (AMD EPYC, Intel Xeon)."]}